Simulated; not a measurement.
{"formula": "Pd2BiAs", "space_group": "R-3m", "property": "relaxed structure and formation energy", "method": {"name": "r²SCAN", "program": "dft", "known_error": "On compounds other than oxides and halides in our tests, it missed measured formation enthalpies by 0.06 eV per atom and volumes by 1.6% on average. Its competing phases and elements may have used any of our builds. Put on one zero, their energies agreed within 0.13 meV per atom in nine of ten, but about one magnetic run in fifty ended in another state."}, "notes": ["The values with spin–orbit coupling rest on a further run, with no atom moved. All the others leave it out. In our tests on four compounds of Pb, formation energies lay 0.12 eV per atom below measured enthalpies on average without the coupling, and 0.03 below with it.", "The hull is built from a list of measured and predicted phases of these elements, in the same method. Most of those were relaxed by a learned potential and then loosely by DFT, which in a few left the potential's cell as it was.", "In our tests the cohesive energies of 22 transition metals missed by 0.4 eV per atom on average, and a compound carries its elements' errors in proportion.", "Without spin–orbit coupling, which lowers free atoms of Tl, Pb, Bi and Po, the cohesive energy is too high.", "The states at the Fermi level are averaged over about 0.1 eV.", "The formation energy is relative to fcc Pd (ferromagnetic in r²SCAN, unlike the real metal; the moments lower that metal by about 10 meV per Pd atom), rhombohedral Bi and black As (not its usual form)."], "values": {"formation_energy_eV_per_atom": -0.205, "energy_above_hull_meV_per_atom": 124, "cohesive_energy_eV_per_atom": 3.54, "band_gap_eV": 0.0, "states_at_fermi_level_per_eV_per_atom": 0.42, "unenhanced_sommerfeld_coefficient_mJ_per_K2_per_mol_of_atoms": 1.0, "density_g_per_cm3": 10.38, "volume_Å3_per_atom": 19.87, "magnetic_order": "none", "formation_energy_with_spin_orbit_eV_per_atom": -0.176, "band_gap_with_spin_orbit_eV": 0.0, "states_at_fermi_level_with_spin_orbit_per_eV_per_atom": 0.46, "dimensions_of_bonding": 3, "is_polar": false, "nearest_neighbours_Å": {"Pd–As": 2.54, "Pd–Bi": 3.03}, "neighbours": {"Pd": "3 As at 2.54 Å, 3 Pd at 2.89 Å and 4 Bi (3 at 3.03 and 1 at 3.42 Å)", "Bi": "8 Pd (6 at 3.03 and 2 at 3.42 Å)", "As": "6 Pd at 2.54 Å"}, "lowest_mixture_of_other_formulas": [{"formula": "PdBi", "space_group": "P6_3/mmc", "share_of_atoms": 0.5, "formation_energy_eV_per_atom": -0.298, "structure_is_from": "the Materials Project"}, {"formula": "PdAs2", "space_group": "Pa-3", "share_of_atoms": 0.273, "formation_energy_eV_per_atom": -0.345, "structure_is_from": "the Materials Project"}, {"formula": "Pd7As3", "space_group": "R-3", "share_of_atoms": 0.227, "formation_energy_eV_per_atom": -0.376, "structure_is_by_analogy": true}], "energy_above_that_mixture_meV_per_atom": 124}, "structure": {"cell": {"a": 4.18, "c": 15.753}, "sites": [["Pd", "6c", 0, 0, 0.2174], ["Bi", "3a", 0, 0, 0], ["As", "3b", 0, 0, 0.5]], "relaxed_in": "r²SCAN", "before_relaxation": {"source": "a calculated one from the Alexandria database", "space_group": "R-3m", "cell": {"a": 4.224, "c": 15.792}, "sites": [["Pd", "6c", 0, 0, 0.2166], ["Bi", "3a", 0, 0, 0], ["As", "3b", 0, 0, 0.5]]}}, "notes_on_the_results": {"notes": ["DFT reaches this structure both by itself and after a learned potential has taken the relaxation's first steps. No distortion of lower symmetry was looked for, except any that an order of spins or orbitals brings, so the crystal may be unstable against one.", "Through its 3 As, Pd shares edges with 3 Pd, and corners with 9 Pd (Pd–As–Pd 111 to 180°). That count leaves out Bi.", "Another structure of this formula, one from Alexandria in space group P2_1/c, lies 98 meV per atom below the crystal. That structure has a formation energy of −0.303 eV per atom and 19.8 Å³ per atom, and is listed with 16 atoms in its primitive cell. On its own mesh of k-points, that structure's gap is zero in r²SCAN.", "No lower state came from starting with parallel spins."]}, "run_times": {"relaxation_and_ground_state": ["The learned potential PET-MAD, first guess at the structure, which DFT may not use (4 atoms): 12 s on 4 vCPUs (Intel Xeon).", "r²SCAN single point, 5 runs (4 atoms): from 7 s (128 k-points, spin-polarised) to 11 s (196 k-points, spin-polarised) on 4 vCPUs (Intel Xeon), summing to 43 s.", "r²SCAN relaxation, 3 runs (4 atoms): from 6 s (196 k-points, 4 steps) to 16 s (675 k-points, 6 steps) on 4 vCPUs (Intel Xeon), summing to 34 s.", "r²SCAN relaxation (4 atoms, 2,560 k-points, 7 steps): 14 s on 16 vCPUs (Intel Xeon).", "r²SCAN single point with band energies (4 atoms, 675 k-points, bands at 264 k-points): 12 s on 4 vCPUs (Intel Xeon).", "r²SCAN single point with density of states (4 atoms, 1,960 k-points): 14 s on 4 vCPUs (Intel Xeon).", "r²SCAN+SOC single point with density of states (4 atoms, 1,960 k-points): 29 s on 16 vCPUs (Intel Xeon).", "Together these used 19 vCPU-minutes."]}}